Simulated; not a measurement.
{"title": "The residual resistivity of Ni5Al3 (space group Cmmm) with a long-range order of 0.76", "composition, at.%": {"Al": 37.5, "Ni": 62.5}, "the perfect crystal": "Ni5Al3 (space group Cmmm), Cmmm (65)", "series": ["The residual resistivity of Ni5Al3 (space group Cmmm) as it loses its order", "The residual resistivity of aluminides with a long-range order of about 0.75"], "method": "The Kubo–Greenwood formula, summed by our own script on the levels and velocities of plane-wave PAW DFT in VASP 6.6.1, in r²SCAN, PBEsol and LDA, all on structures that PBEsol relaxed at 400 eV on 2×2×2 k-points. Each method has one self-consistent run on each cell, on 8 other inequivalent k-points, at 400 eV, with a Gaussian smearing of 0.1 eV and the PBE PAW datasets Al and Ni. These cells have no spin, since PBEsol, begun with parallel moments, had kept none over 0.15 μB by the end of its relaxation, though its iterations can lose weak ones. A periodic cell conducts perfectly by itself, so each one's conductivity, as a mean over directions, was summed with an added scattering rate η of 0.1 to 0.5 eV (a Lorentzian's half width), and fitted to 1/(ρ + aη) + cη. The result is the cells' mean ρ, and the extrapolation is our own. The atoms are at rest, so it leaves out phonons, as well as grain boundaries, surfaces, spin–orbit coupling and localisation beyond the cell.", "structures found by": "Three supercells of different shapes each had 72 Al and 120 Ni sites. In each, 11 random atoms of each element swapped places. The long-range order is 1 less the shares of each element's sites that hold the other, so that 0 is random. Each cell was shaken and relaxed on the learned potential PET-MAD, and PBEsol then relaxed its atoms and its cell. The disorder is frozen in, and wasn't annealed. We didn't calculate whether the crystal would hold so much, or would hold it in this form, so a real film may instead have other defects, clusters or a second phase.", "our tests": "We compared about 680 of our results with about 3 defects for each 100 sites, in PBEsol, with the dilute limit by another method and program, which they needn't match exactly. In hosts with ample carriers, about 530 defects with no spin gave a median of 0.99 times that limit, with four fifths between 0.78 and 1.22 times, and all between 0.3 and 2.5. Another 70 weak scatterers, whose limit is under 5 µΩ·cm, gave 0.8 to 2.3 times, and 34 that were run with spin 0.2 to 1.9. In semimetals and other hosts with few carriers, 46 gave 0.1 to 3.3 times. That leaves out the cases that we call unresolved and ten whose guests lay in another place, and no larger amount was compared. The functionals share these errors, so their spread is no bound on them.", "lab check": "This method narrowly passed its lab check on crystals. r²SCAN (or PBEsol, for three with moments) was off by a factor of 1.32 on average, where our limit for passing is 1.35, against the measured residual resistivities of 21 crystals with 2 to 26% of vacancies or solutes. It gave 0.6 to 1.3 times the measured value, but 3.5 times for one nitride whose perfect crystal is unstable. It put in the right order all ten pairs that differ only in amount, and whose measured values differ by over 20%. None had interstitials or exchanged atoms, and none was of NiAl, TiN, Ru, Mo, Rh or Ir.", "doubts": ["The perfect crystal should give zero, but gives 8.8 µΩ·cm in r²SCAN, 9.5 µΩ·cm in PBEsol and 9.3 µΩ·cm in LDA, as the fit can take low transitions between a crystal's own bands for scattering. This value may be too high by about as much.", "Some of these results are doubtful; see the notes after them."], "results": {"r²SCAN": {"the residual resistivity, in µΩ·cm": 82.7, "the same from each cell alone, µΩ·cm": [97.1, 71.2, 79.9], "the same from η of 0.2 to 0.6 eV, µΩ·cm": 86.4, "the same for the perfect crystal, which should give zero, µΩ·cm": 8.8, "states at the Fermi level, per eV and atom": 0.52, "the perfect crystal's states there": 0.51, "energy over the perfect crystal, eV per atom": 0.091}, "PBEsol": {"the residual resistivity, in µΩ·cm": 79.3, "the same from each cell alone, µΩ·cm": [93.2, 67.4, 77.2], "the same from η of 0.2 to 0.6 eV, µΩ·cm": 83.0, "the same for the perfect crystal, which should give zero, µΩ·cm": 9.5, "states at the Fermi level, per eV and atom": 0.54, "the perfect crystal's states there": 0.55, "energy over the perfect crystal, eV per atom": 0.089}, "LDA": {"the residual resistivity, in µΩ·cm": 77.3, "the same from each cell alone, µΩ·cm": [90.8, 65.3, 75.8], "the same from η of 0.2 to 0.6 eV, µΩ·cm": 80.9, "the same for the perfect crystal, which should give zero, µΩ·cm": 9.3, "states at the Fermi level, per eV and atom": 0.53, "the perfect crystal's states there": 0.55, "energy over the perfect crystal, eV per atom": 0.093}}, "the methods' range, as % of their mean": 7, "each element's rough share of the states at the Fermi level within the atoms' spheres, in r²SCAN, %": {"Al": 4, "Ni": 96}, "the relaxed cells, in PBEsol": {"density, g/cm³": 6.8, "the perfect crystal's density, g/cm³": 6.89, "swelling over the perfect crystal with as many sites, % by volume (unsure by 0.5 points or more)": 1.3, "the largest principal strain of any cell against the perfect crystal, at equal volumes, % (unsure by up to 2 points)": 3.9, "rms move of the atoms from their sites, Å": 0.14, "shortest and typical distance from an atom of the first element to the nearest of the second, Å": {"Al–Al": [2.47, 2.65], "Al–Ni": [2.29, 2.4], "Ni–Ni": [2.38, 2.47]}}, "the first cell": {"vectors, Å": [[6.741, 7.358, -7.398], [-10.106, 3.685, -7.387], [-3.375, 11.021, 7.378]], "atoms, Å": [["Al", -6.55, 11.01, -3.59], ["Al", -6.58, 9.04, -1.87], ["Al", -6.73, 12.96, -1.74], ["Al", 0.18, 16.43, -5.46], ["Al", -6.66, 13.06, 1.8], ["Al", -8.38, 9.23, -0.01], ["Al", -8.35, 11.07, 1.93], ["Al", -3.51, 14.62, -7.28], ["Al", -3.6, 16.68, -5.5], ["Al", -6.66, 14.71, -7.39], ["Al", -3.32, 14.66, -3.76], ["Al", -3.33, 12.78, -1.77], ["Al", -3.27, 16.75, -1.89], ["Al", -3.35, 14.77, -0.03], ["Al", -3.35, 12.71, 1.81], ["Al", -0.07, 5.77, -5.66], ["Al", 0.0, 16.43, -2.0], ["Al", -3.3, 2.0, -2.04], ["Al", -3.39, 5.35, -5.65], ["Al", -3.36, 9.21, -5.74], ["Al", -3.38, 7.28, -3.7], ["Al", -3.38, 5.35, -1.8], ["Al", -3.36, 9.22, -1.68], ["Al", 3.35, 12.67, -5.63], ["Al", -3.32, 9.31, 1.77], ["Al", -0.06, 11.06, -11.11], ["Al", -0.12, 9.04, -9.35], ["Al", -0.07, 13.01, -9.16], ["Al", -3.21, 10.92, -11.21], ["Al", -0.09, 9.01, -5.46], ["Al", 0.0, 13.0, -5.6], ["Al", -0.01, 10.95, -3.63], ["Al", 0.01, 13.09, -1.88], ["Al", -3.38, 11.09, -3.8], ["Al", -0.17, 11.11, -0.05], ["Al", -0.2, 9.19, 2.03], ["Al", 0.03, 13.0, 1.92], ["Al", -10.13, 16.68, -1.96], ["Al", -3.38, 7.35, 3.65], ["Al", 3.35, 12.74, -1.95], ["Al", -3.4, 9.41, 5.53], ["Al", -6.79, 18.45, -7.36], ["Al", -6.77, 16.4, -5.43], ["Al", -0.12, 3.61, -3.72], ["Al", -0.01, 1.62, -1.87], ["Al", -0.07, 5.75, -1.75], ["Al", 0.01, 3.69, -0.05], ["Al", -9.99, 5.39, -5.73], ["Al", -10.27, 9.3, -5.55], ["Al", 3.44, 7.35, -7.45], ["Al", 3.56, 5.34, -5.59], ["Al", 3.34, 9.41, -5.57], ["Al", 1.58, 9.35, -7.47], ["Al", 3.39, 7.37, -3.73], ["Al", -6.76, 8.95, -9.17], ["Al", -6.78, 13.01, -9.32], ["Al", 1.65, 5.49, -3.73], ["Al", -4.96, 10.98, -9.12], ["Al", -6.76, 10.96, -7.34], ["Al", -6.64, 8.92, -5.49], ["Al", -6.63, 12.99, -5.4], ["Al", 1.47, 9.17, -0.11], ["Al", -8.46, 11.02, -5.38], ["Al", -9.93, 7.49, -3.67], ["Al", -3.16, 12.84, -9.14], ["Al", -10.25, 9.44, -1.88], ["Al", -4.96, 13.03, -11.14], ["Al", -10.08, 14.62, -0.14], ["Al", -3.54, 20.1, -5.57], ["Al", -6.77, 5.7, -5.57], ["Al", -6.79, 18.35, -3.63], ["Al", -3.22, 9.11, -9.03], ["Ni", -10.18, 11.06, -3.69], ["Ni", -8.39, 12.82, -3.68], ["Ni", -8.34, 9.27, -3.68], ["Ni", -8.34, 11.02, -1.83], ["Ni", -5.04, 11.03, -1.75], ["Ni", -6.73, 10.99, 0.08], ["Ni", -3.36, 18.36, -7.37], ["Ni", -8.44, 12.81, 0.05], ["Ni", -5.07, 11.04, 1.82], ["Ni", -3.39, 12.83, -5.55], ["Ni", -5.16, 16.6, -7.39], ["Ni", -5.13, 12.79, -7.41], ["Ni", -5.03, 14.72, -5.47], ["Ni", -1.76, 14.81, -5.61], ["Ni", -6.75, 14.7, -3.61], ["Ni", -5.07, 16.51, -3.61], ["Ni", -5.01, 12.9, -3.61], ["Ni", -4.94, 14.75, -1.85], ["Ni", -1.78, 14.74, -1.87], ["Ni", -6.74, 14.71, -0.04], ["Ni", -5.05, 16.55, -0.09], ["Ni", -5.0, 12.87, -0.01], ["Ni", -4.91, 14.74, 1.78], ["Ni", -1.81, 14.79, 1.85], ["Ni", -6.7, 11.04, 3.6], ["Ni", -3.4, 18.38, -3.76], ["Ni", -8.46, 12.9, 3.62], ["Ni", -1.71, 16.56, -3.79], ["Ni", -1.54, 18.49, -1.92], ["Ni", 1.56, 18.39, -1.92], ["Ni", -3.37, 7.28, -7.42], ["Ni", -6.78, 7.33, -7.4], ["Ni", -5.09, 9.15, -7.42], ["Ni", -5.11, 5.5, -7.43], ["Ni", -4.93, 7.28, -5.55], ["Ni", -1.83, 7.33, -5.56], ["Ni", -6.76, 7.33, -3.65], ["Ni", -4.9, 9.16, -3.7], ["Ni", -5.09, 5.49, -3.7], ["Ni", -4.95, 7.28, -1.86], ["Ni", -1.78, 7.36, -1.86], ["Ni", -3.38, 7.32, -0.02], ["Ni", -6.71, 7.4, 0.01], ["Ni", -5.04, 9.19, 0.03], ["Ni", 1.68, 12.84, -7.41], ["Ni", -4.93, 7.31, 1.82], ["Ni", -1.83, 7.34, 1.84], ["Ni", -1.74, 12.88, -11.14], ["Ni", -1.75, 9.11, -11.11], ["Ni", -1.62, 11.01, -9.25], ["Ni", 1.55, 11.03, -9.29], ["Ni", -0.06, 11.07, -7.41], ["Ni", -3.31, 11.04, -7.38], ["Ni", -1.69, 12.9, -7.31], ["Ni", -1.58, 9.19, -7.35], ["Ni", -1.6, 11.05, -5.54], ["Ni", 1.51, 11.0, -5.54], ["Ni", -0.08, 9.09, -1.9], ["Ni", -1.65, 12.87, -3.72], ["Ni", -1.85, 9.17, -3.69], ["Ni", -1.68, 11.03, -1.89], ["Ni", 1.59, 11.02, -1.81], ["Ni", -3.29, 11.03, 0.02], ["Ni", -1.67, 12.95, 0.01], ["Ni", -1.62, 9.15, 0.01], ["Ni", -1.59, 11.1, 1.89], ["Ni", -8.5, 14.61, -5.6], ["Ni", -10.08, 14.68, -3.66], ["Ni", -10.09, 12.8, -1.87], ["Ni", -3.37, 11.04, 3.65], ["Ni", -1.7, 12.89, 3.67], ["Ni", -1.77, 9.2, 3.77], ["Ni", -11.71, 14.71, -1.91], ["Ni", -8.45, 14.71, -1.87], ["Ni", 0.01, 14.72, -3.75], ["Ni", -4.97, 9.2, 3.69], ["Ni", 1.64, 12.87, -3.73], ["Ni", 1.83, 14.72, -1.88], ["Ni", -5.24, 18.46, -9.23], ["Ni", -6.8, 20.31, -5.61], ["Ni", 0.03, 14.71, -0.01], ["Ni", 1.67, 16.57, -0.08], ["Ni", 1.73, 12.85, -0.01], ["Ni", -8.28, 18.33, -5.52], ["Ni", -5.27, 18.39, -5.53], ["Ni", -3.37, 3.71, -3.75], ["Ni", -1.69, 5.51, -3.7], ["Ni", -5.03, 12.84, 3.62], ["Ni", -1.55, 3.68, -1.85], ["Ni", 1.48, 3.71, -1.91], ["Ni", -3.36, 3.62, -0.05], ["Ni", -1.72, 5.52, -0.02], ["Ni", -1.69, 1.84, -0.04], ["Ni", -1.5, 3.62, 1.84], ["Ni", -8.56, 7.4, -5.57], ["Ni", 0.08, 7.42, -7.43], ["Ni", -1.61, 16.57, -0.03], ["Ni", 1.88, 7.35, -5.58], ["Ni", 4.98, 7.44, -5.53], ["Ni", 0.0, 7.31, -3.69], ["Ni", 1.65, 9.15, -3.71], ["Ni", 1.8, 7.33, -1.87], ["Ni", 0.0, 7.36, 0.12], ["Ni", -8.42, 9.21, -7.32], ["Ni", -5.12, 11.01, -5.56], ["Ni", 3.33, 11.01, -3.73], ["Ni", 5.0, 12.84, -3.73], ["Ni", -4.88, 14.7, -9.28], ["Ni", -1.83, 14.87, -9.13], ["Ni", 3.35, 18.36, -0.05], ["Ni", -8.37, 5.5, -7.48], ["Ni", -11.82, 12.86, -0.05], ["Ni", -8.29, 3.67, -5.65], ["Ni", -5.24, 3.67, -5.57], ["Ni", -6.78, 16.47, -1.83], ["Ni", -6.72, 7.43, -11.09], ["Ni", -4.99, 9.26, -10.98], ["Ni", -8.43, 16.5, -3.67], ["Ni", -4.99, 7.33, -9.2], ["Ni", -1.73, 7.27, -9.22]]}, "notes_on_the_results": {"doubts": ["A cell changed its shape by 4%, which a film's surroundings might not allow."]}, "run_times": ["relaxations with the learned potential PET-MAD, and not DFT, 4 runs (192 atoms): 31 to 34 s each on 4 vCPUs (Intel Xeon).", "PBEsol test for moments, in VASP, 4 runs (192 atoms): 1,169 to 2,465 s each on 32 vCPUs (AMD EPYC, Intel Xeon).", "PBEsol relaxation, in VASP, 4 runs (192 atoms): 362 to 2,925 s each on 32 vCPUs (AMD EPYC, Intel Xeon).", "r²SCAN single point with optical matrix elements, in VASP, 6 runs (192 atoms): 2,745 to 3,651 s each on 32 vCPUs (AMD EPYC, Intel Xeon).", "PBEsol single point with optical matrix elements, in VASP, 6 runs (192 atoms): 1,094 to 3,245 s each on 32 vCPUs (AMD EPYC, Intel Xeon).", "LDA single point with optical matrix elements, in VASP, 6 runs (192 atoms): 1,435 to 2,297 s each on 32 vCPUs (AMD EPYC, Intel Xeon)."]}